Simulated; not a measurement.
{"formula": "BaDyFe4O7", "space_group": "P1", "property": "phonon spectrum", "method": {"name": "harmonic phonons by finite displacements in r²SCAN+U", "program": "Our DFT code for the forces and phonopy 4.13 for the dynamical matrices, with our own scripts for the force constants, their interpolation and the sums", "known_error": "In our tests of r²SCAN on magnetic insulators, mostly with a U, the highest optical frequency at Γ, without any longitudinal shift, was typically 1% from the measured one and at worst 35% (17 crystals), and the entropy, which lacks the spins' part, up to 22% too low (4). Those tests had phonopy's usual interpolation, and not this one, which hasn't been tested against measurement. It's least sure for the softest sound waves, which it can make too stiff or too soft, and so for the displacements, above all in layers, chains or molecules."}, "notes": ["The force constants are from frozen waves at 8 distinct wavevectors, on a superlattice that is at least 12 Å across.", "The LO–TO splitting is from Born charges and ε∞ found by perturbation theory in our DFT code with PBEsol+U, on the crystal as relaxed in PBEsol+U, with a U of 3.5 eV on Fe, so the longitudinal modes and the highest frequency are less sure than the rest.", "The optical frequencies at Γ are without the shift of the longitudinal modes.", "The sums over the modes are given whether or not the crystal survives to each temperature, and leave out anharmonicity, thermal expansion and the spins' part.", "The forces are those of its calculated ferrimagnetic order at 0 K.", "The sums also lack the part of the 4f electrons that are held in the core.", "An instability between the calculated wavevectors could be missed, as could a weak one to a uniform strain.", "The Debye temperature is that of a Debye spectrum with the same mean frequency, and can lie far from the usual one, which rests on the sound waves.", "Wavevectors q are in the reciprocal axes of the conventional cell.", "Our tests of these vibrations against measurement had no crystal with a partly filled 4f shell in the core.", "The remaining notes are on the crystal's structure and ground state.", "Dy is calculated as trivalent, with its 4f electrons held in the core, so their moment and levels are left out. Its PAW file is pslibrary's, regenerated with an added f projector that was set by agreement with VASP.", "In our tests on oxides, the gap in r²SCAN with a U missed measured ones by 0.5 eV on average, and was about as often too wide as too narrow.", "r²SCAN+U can choose the wrong magnetic order, or give one to a crystal that really has none.", "With a U, an order of the d orbitals can distort a crystal far more than it really does."], "caution": "Some of these results are doubtful; see the notes after them.", "values": {"has_imaginary_modes": false, "highest_frequency_cm-1": 649, "optical_frequencies_at_gamma_cm-1": [56, 66, 89, 94, 101, 108, 115, 116, 127, 151, 158, 187, 198, 200, 205, 220, 235, 251, 282, 291, 300, 349, 386, 406, 409, 416, 441, 479, 481, 505, 510, 531, 542, 567, 588, 631], "highest_longitudinal_frequency_at_gamma_cm-1": 637, "frequencies_at_zone_boundary_cm-1": {"q = (0, 0, 1/2)": [35, 54, 66, 70, 87, 95, 105, 111, 121, 138, 147, 164, 165, 176, 183, 184, 198, 207, 218, 235, 247, 252, 276, 328, 366, 393, 401, 411, 459, 474, 482, 489, 514, 516, 542, 556, 574, 609, 646], "q = (1/2, 0, 0)": [38, 54, 63, 67, 72, 90, 97, 110, 113, 128, 143, 147, 153, 160, 171, 192, 206, 220, 223, 240, 257, 272, 294, 322, 352, 397, 404, 421, 448, 472, 484, 501, 509, 527, 539, 552, 575, 589, 635], "q = (1/2, 0, 1/2)": [43, 57, 60, 66, 76, 86, 107, 107, 119, 122, 140, 148, 157, 166, 179, 191, 204, 213, 222, 230, 253, 268, 291, 339, 352, 401, 406, 421, 447, 459, 486, 496, 514, 518, 542, 560, 575, 593, 639], "q = (0, 1/2, 1/2)": [50, 58, 65, 73, 85, 92, 100, 105, 123, 132, 142, 154, 161, 164, 176, 179, 198, 205, 221, 232, 255, 266, 287, 334, 372, 399, 408, 410, 450, 454, 477, 494, 510, 520, 536, 558, 575, 614, 644], "q = (0, 1/2, 0)": [53, 62, 65, 80, 86, 95, 104, 108, 120, 134, 141, 148, 160, 171, 178, 190, 195, 208, 215, 230, 246, 257, 292, 334, 394, 395, 399, 407, 423, 451, 491, 503, 512, 533, 541, 548, 571, 618, 649], "q = (1/2, 1/2, 1/2)": [53, 63, 73, 84, 86, 90, 98, 111, 117, 127, 142, 148, 153, 177, 180, 187, 197, 206, 220, 242, 251, 264, 288, 344, 384, 400, 407, 426, 448, 454, 474, 493, 499, 528, 532, 554, 587, 595, 637], "q = (1/2, 1/2, 0)": [54, 67, 72, 80, 86, 89, 95, 109, 111, 134, 151, 157, 164, 172, 177, 186, 196, 209, 218, 237, 249, 276, 290, 340, 371, 386, 410, 430, 434, 455, 479, 498, 522, 530, 534, 557, 587, 595, 632]}, "dispersion_cm-1": {"(ζ, 0, 0)": {"ζ = 0": [0, 0, 0, 56, 66, 91, 98, 105, 108, 115, 117, 128, 151, 158, 188, 198, 203, 216, 224, 237, 262, 285, 295, 307, 355, 403, 407, 412, 437, 470, 479, 483, 509, 527, 535, 553, 567, 595, 633], "ζ = 1/4*": [29, 33, 63, 66, 78, 89, 96, 104, 111, 115, 124, 130, 153, 167, 178, 197, 204, 219, 228, 234, 261, 280, 295, 315, 354, 400, 404, 418, 442, 473, 480, 492, 509, 527, 536, 553, 569, 594, 634], "ζ = 1/2": [38, 54, 63, 67, 72, 90, 97, 110, 113, 128, 143, 147, 153, 160, 171, 192, 206, 220, 223, 240, 257, 272, 294, 322, 352, 397, 404, 421, 448, 472, 484, 501, 509, 527, 539, 552, 575, 589, 635]}, "(0, ζ, 0)": {"ζ = 0": [0, 0, 0, 63, 66, 89, 97, 102, 108, 116, 116, 127, 152, 159, 189, 198, 205, 212, 233, 240, 253, 282, 292, 304, 370, 390, 406, 409, 423, 447, 480, 498, 510, 522, 542, 553, 585, 618, 635], "ζ = 1/4*": [35, 37, 66, 81, 87, 91, 96, 103, 111, 121, 126, 130, 154, 170, 181, 188, 205, 215, 227, 234, 248, 264, 294, 322, 379, 396, 403, 409, 422, 448, 486, 502, 511, 525, 541, 552, 579, 617, 643], "ζ = 1/2": [53, 62, 65, 80, 86, 95, 104, 108, 120, 134, 141, 148, 160, 171, 178, 190, 195, 208, 215, 230, 246, 257, 292, 334, 394, 395, 399, 407, 423, 451, 491, 503, 512, 533, 541, 548, 571, 618, 649]}, "(0, 0, ζ)": {"ζ = 0": [0, 0, 0, 57, 66, 89, 95, 103, 110, 115, 117, 128, 152, 158, 190, 198, 204, 211, 226, 235, 261, 282, 291, 320, 350, 386, 406, 409, 431, 457, 481, 497, 507, 515, 537, 566, 587, 603, 636], "ζ = 1/4*": [29, 35, 68, 74, 84, 92, 95, 102, 118, 119, 127, 136, 157, 172, 186, 191, 201, 209, 221, 237, 251, 269, 285, 331, 354, 389, 402, 411, 445, 466, 483, 496, 506, 516, 539, 562, 582, 606, 642], "ζ = 1/2": [35, 54, 66, 70, 87, 95, 105, 111, 121, 138, 147, 164, 165, 176, 183, 184, 198, 207, 218, 235, 247, 252, 276, 328, 366, 393, 401, 411, 459, 474, 482, 489, 514, 516, 542, 556, 574, 609, 646]}}, "density_of_states": {"bin_width_cm-1": 40, "percent_of_modes": [1, 9, 13, 9, 10, 9, 5, 3, 3, 4, 7, 5, 7, 7, 4, 3, 1]}, "mean_frequency_cm-1": 289, "mean_frequency_by_element_cm-1": {"Ba": 88, "Dy": 131, "Fe": 206, "O": 388}, "debye_temperature_of_the_mean_frequency_K": 554, "widest_gap_cm-1": 8, "branch_groups": [{"branches": 38, "range_cm-1": [0, 623], "kinetic_energy_percent": {"O": 53, "Fe": 31}}, {"branches": 1, "range_cm-1": [631, 649], "kinetic_energy_percent": {"O": 89, "Fe": 11}}], "zero_point_energy_meV_per_atom": 53.7, "vibrational_free_energy_meV_per_atom": {"50 K": 53, "100 K": 51, "200 K": 37, "298 K": 15, "600 K": -90, "1000 K": -287}, "vibrational_entropy_J_per_K_mol_atoms": {"50 K": 2.7, "100 K": 8.0, "200 K": 17.6, "298 K": 25.2, "600 K": 40.8, "1000 K": 53.1}, "isochoric_heat_capacity_J_per_K_mol_atoms": {"50 K": 5.0, "100 K": 10.5, "200 K": 17.3, "298 K": 20.6, "600 K": 23.6, "1000 K": 24.5}, "isochoric_specific_heat_at_298_K_J_per_g_K": 0.421, "mean_on_site_force_constant_N_per_m": {"Ba": 82, "Dy": 216, "Fe": 198, "O": 166}, "rms_displacement_along_one_axis_at_298_K_Å": {"Ba": 0.11, "Dy": 0.079, "Fe": 0.099, "O": 0.108}, "rms_displacement_along_one_axis_at_0_K_Å": {"Ba": 0.041, "Dy": 0.032, "Fe": 0.046, "O": 0.062}, "rms_displacement_by_axis_at_298_K_Å": {"Ba": {"a": 0.112, "b": 0.12, "c": 0.11}, "Dy": {"a": 0.082, "b": 0.078, "c": 0.079}, "Fe": {"a": 0.107, "b": 0.1, "c": 0.1}, "O": {"a": 0.112, "b": 0.111, "c": 0.107}}}, "structure": {"cell": {"a": 6.166, "b": 6.319, "c": 6.326, "alpha": 118.41, "beta": 118.28, "gamma": 91.64}, "sites": [["Ba", "1a", 0, 0, 0], ["Dy", "1a", 0.2619, 0.759, 0.4994], ["Fe", "1a", 0.1282, 0.3603, 0.7472], ["Fe", "1a", 0.6144, 0.8694, 0.2494], ["Fe", "1a", 0.6202, 0.3909, 0.7], ["Fe", "1a", 0.6507, 0.3621, 0.2404], ["O", "1a", 0.0023, 0.0027, 0.5671], ["O", "1a", 0.0175, 0.5271, 0.0004], ["O", "1a", 0.0407, 0.4389, 0.4701], ["O", "1a", 0.4431, 0.0303, 0.4478], ["O", "1a", 0.5023, 0.4904, 0.981], ["O", "1a", 0.5359, 0.9899, 0.9817], ["O", "1a", 0.5822, 0.5855, 0.53]], "relaxed_in": "r²SCAN+U (U = 2.5 eV on Fe)", "starting_structure": "a calculated one from the Materials Project"}, "ground_state": {"method": "r²SCAN+U", "program": "our DFT code", "energy_above_hull_meV_per_atom": 50, "magnetic_order_without_4f_moments": "ferrimagnetic", "kind_of_order_is_decided_in_this_method": false}, "notes_on_the_results": {"notes": ["For the interpolation, each force constant, apart from the dipoles' part, which is summed by Ewald's method, is shared among its pair's periodic images, with weights that fall as the seventh power of their distance, and the shares are then adjusted to meet Born and Huang's conditions of rotational invariance and zero stress. That leaves the modes at the superlattice's own wavevectors as they were calculated.", "The zone's boundary is listed only where a wave doubles the cell. The softest mode there has 57% of its kinetic energy on Ba, 19% on O and 17% on Fe.", "Its d or f orbitals are ordered, and how its modes split depends on which of their states the search found.", "The dispersion's lines are in the reciprocal axes of the conventional cell, and run from Γ up to the wave that doubles the primitive cell. A point with * is interpolated, which is least sure for the lowest branches, and can make a real mode imaginary, or an imaginary one real. At ζ = 0 the longitudinal modes have their shift for that direction.", "The remaining notes are on the crystal's structure and ground state.", "The crystal's relaxation began in space group I-4 with 13 atoms in the primitive cell, and didn't keep that symmetry.", "Another structure of this formula, one from the Materials Project in space group P2_1, lies 5 meV per atom below the crystal.", "The lowest calculated mixture of competing phases rests on the fitted energy of Fe, with which that metal's compounds are usually off by 0.1 eV for each of its atoms, and seldom by over 0.3. Alloys and other metal-rich compounds of Fe are left out in r²SCAN+U, and one of them might lower the mixture.", "The magnetic order is undecided, since the lowest states are too close to rank with confidence."]}, "run_times": {"this_property": ["Our DFT code, r²SCAN+U single point, 352 runs (spin-polarised): from 38 s (26 atoms, 96 k-points) to 11 min (52 atoms, 48 k-points) on 16 vCPUs, summing to 19 h.", "Our DFT code, PBEsol+U single point, 4 runs (spin-polarised): from 30 s (26 atoms, 32 k-points) to 3.2 min (26 atoms, 108 k-points) on 16 vCPUs, summing to 5.3 min.", "Our DFT code, PBEsol+U search for the lowest filling of the orbitals (26 atoms, 12 k-points, spin-polarised, light settings): 2.9 min on 4 vCPUs (Intel Xeon).", "Our DFT code, PBEsol+U relaxation (26 atoms, 32 k-points, spin-polarised, 8 steps): 8.5 min on 16 vCPUs (Intel Xeon).", "Our DFT code, PBEsol+U single point with band energies, 3 runs (13 atoms, 6×6×6 k-mesh, spin-polarised): from 59 s (bands at 15 k-points) to 85 s (bands at 228 k-points) on 16 vCPUs (Intel Xeon), summing to 3.6 min.", "Our DFT code, PBEsol+U DFPT permittivity and Born charges with their ground state (13 atoms, 5×5×5 k-mesh, 6×6×6 k-mesh for the field's response in a reduced basis, spin-polarised): 4.9 min on 16 vCPUs (Intel Xeon).", "phonopy, phonon spectrum and thermal properties from given force constants (13 atoms): 18 s on 4 vCPUs (Intel Xeon).", "phonopy, phonon spectrum and thermal properties from given force constants (13 atoms): 56 s on 1 vCPU (Intel Xeon).", "phonopy, phonon density of states from given force constants (13 atoms): 23 s on 1 vCPU (Intel Xeon).", "phonopy, phonon dispersion from given force constants (13 atoms): 1 s on 1 vCPU (Intel Xeon).", "Together these used 315 vCPU-hours."]}}